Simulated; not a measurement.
{"formula": "Cu12Ga3Al", "space_group": "P4/mmm", "property": "Bader charges", "method": {"name": "r²SCAN, with Bader's analysis of the density", "program": "our DFT code", "known_error": "In our tests on over 100 crystals, our DFT code's and VASP's mean charges of an element differed by 0.01 e in the median, and by about 0.3 e at most, in perchlorates, where our DFT code's match a calculation with all the electrons."}, "notes": ["Sites are numbered by element in the order of the structure's list, and are given only where an element's atoms differ by 0.05 e or more.", "A Bader charge is not an oxidation state: in a salt it's usually smaller, and in an alloy it also counts how the atoms share the space.", "Our own script averages the atoms' charges, and gives any maximum of the density on a bond between two like atoms of a non-metal or metalloid to those atoms.", "Electrons between the atoms, as in an electride, count as an atom's unless the density has a maximum there."], "values": {"mean_charges_e": {"Cu": -0.19, "Ga": 0.24, "Al": 1.62}, "charges_of_unlike_sites_e": {"Cu1": -0.08, "Cu2": -0.5, "Cu3": -0.08, "Cu4": -0.08, "Cu5": -0.32}, "mean_basin_volumes_Å3": {"Cu": 12.4, "Ga": 12.8, "Al": 7.2}}, "structure": {"cell": {"a": 3.654, "c": 14.526}, "sites": [["Cu", "1a", 0, 0, 0], ["Cu", "1b", 0, 0, 0.5], ["Cu", "2g", 0, 0, 0.2498], ["Cu", "4i", 0, 0.5, 0.1251], ["Cu", "4i", 0, 0.5, 0.3755], ["Ga", "1c", 0.5, 0.5, 0], ["Ga", "2h", 0.5, 0.5, 0.2504], ["Al", "1d", 0.5, 0.5, 0.5]], "relaxed_in": "r²SCAN", "starting_structure": "a calculated one from the Alexandria database"}, "ground_state": {"method": "r²SCAN", "program": "our DFT code", "energy_above_hull_meV_per_atom": 10, "magnetic_order": "none"}, "run_times": {"this_property": ["Our DFT code, r²SCAN single point with Bader charges (16 atoms, 1,176 k-points): 56 s on 16 vCPUs (Intel Xeon)."]}}